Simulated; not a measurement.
{"series": "Core levels after a step on Mo(110), with half a layer of O in threefold hollows (2×1): MCl₄ dissociates at its bond to Cl", "what_changes": "the central atom M", "about": "These values are gathered from the members' own records, and the series may have further members that aren't given here. A pair of members is compared in the methods that have both. The methods disagree on it if two put it in opposite orders, each by more than any stated margin, and it's otherwise too close to tell if one is within that margin. Signs are counted likewise. A percentage is null where the mean size is within the margin. Agreement between methods doesn't show that they're right.", "quantities": [{"quantity": "Cl 2p3/2 binding energy from the Fermi level, in eV", "methods_and_checks": ["Plane-wave PAW DFT in VASP 6.6.1, as the difference of total energies with and without a core hole, corrected on a surface for the hole's periodic images. Each functional takes the same structure, which r²SCAN+rVV10 in our DFT code relaxed, mostly from a learned potential's proposal. Each element's binding energies are tied to one measured line, so the functionals' agreement on their size shows little, and it's their changes between members that test them. The runs have a frozen core, and on our test molecules r²SCAN's 2p shifts of Al, Si, P and S were on average 6 to 7% larger than all-electron PySCF's, by up to 0.6 eV, and some metals' were off by as large a share or more. A small shift whose initial- and final-state parts nearly cancel can be off by a larger one. A member with unlike atoms of an element gives the sort that its note names. Unless the quantity names an element, that atom can be of another element from one member to the next, as the one that binds comes first. Outside metals each face has its own zero, its vacuum level, so a change of binding energy between faces includes that of their potentials, and spectra wouldn't show it as it stands. Members can differ in their site and coverage, and their own records have the known errors."], "members": [{"member": "Hf", "note": "2p3/2 of Cl, bonded to 3 Mo of the surface; its own record has a doubt; its sort is unchecked against measurements", "r²SCAN": 198.94, "RPBE": 199.01, "PBEsol": 199.06}, {"member": "Ti", "note": "2p3/2 of Cl, bonded to 3 Mo of the surface; its sort is unchecked against measurements", "r²SCAN": 198.83, "RPBE": 198.88, "PBEsol": 198.95}], "agreement": {"margin": 0.1, "all methods": {"on_each_member's_sign": {"agree": 2, "disagree": 0}, "on_each_pair's_order": {"agree": 1, "disagree": 0}}, "RPBE against r²SCAN": {"on_each_member's_sign": {"agree": 2, "disagree": 0}, "on_each_pair's_order": {"agree": 1, "disagree": 0}, "mean_difference": 0.06, "mean_absolute_difference_as_percent_of_the_mean_size": 0.0, "mean_absolute_difference_in_changes_between_members_as_percent_of_their_mean_size": 18.2}, "PBEsol against r²SCAN": {"on_each_member's_sign": {"agree": 2, "disagree": 0}, "on_each_pair's_order": {"agree": 1, "disagree": 0}, "mean_difference": 0.12, "mean_absolute_difference_as_percent_of_the_mean_size": 0.1, "mean_absolute_difference_in_changes_between_members_as_percent_of_their_mean_size": 0.0}}}, {"quantity": "shift from the substrate's own line, of a surface atom that the species has changed, in eV", "methods_and_checks": ["Plane-wave PAW DFT in VASP 6.6.1, as the difference of total energies with and without a core hole, corrected on a surface for the hole's periodic images. Each functional takes the same structure, which r²SCAN+rVV10 in our DFT code relaxed, mostly from a learned potential's proposal. Each element's binding energies are tied to one measured line, so the functionals' agreement on their size shows little, and it's their changes between members that test them. The runs have a frozen core, and on our test molecules r²SCAN's 2p shifts of Al, Si, P and S were on average 6 to 7% larger than all-electron PySCF's, by up to 0.6 eV, and some metals' were off by as large a share or more. A small shift whose initial- and final-state parts nearly cancel can be off by a larger one. A member with unlike atoms of an element gives the sort that its note names. Unless the quantity names an element, that atom can be of another element from one member to the next, as the one that binds comes first. Outside metals each face has its own zero, its vacuum level, so a change of binding energy between faces includes that of their potentials, and spectra wouldn't show it as it stands. Members can differ in their site and coverage, and their own records have the known errors."], "members": [{"member": "Hf", "note": "3d5/2 of surface Mo bonded to O and 10 Mo, and to Cl of the species; its own record has a doubt; its sort is unchecked against measurements", "r²SCAN": 0.2, "RPBE": 0.16, "PBEsol": 0.16}, {"member": "Ti", "note": "3d5/2 of surface Mo bonded to O and 10 Mo, and to Cl of the species; its sort is unchecked against measurements", "r²SCAN": 0.14, "RPBE": 0.1, "PBEsol": 0.11}], "agreement": {"margin": 0.1, "all methods": {"on_each_member's_sign": {"agree": 1, "disagree": 0, "too_close_to_tell": 1}, "on_each_pair's_order": {"agree": 0, "disagree": 0, "too_close_to_tell": 1}}, "RPBE against r²SCAN": {"on_each_member's_sign": {"agree": 1, "disagree": 0, "too_close_to_tell": 1}, "on_each_pair's_order": {"agree": 0, "disagree": 0, "too_close_to_tell": 1}, "mean_difference": -0.04, "mean_absolute_difference_as_percent_of_the_mean_size": 23.5, "mean_absolute_difference_in_changes_between_members_as_percent_of_their_mean_size": null}, "PBEsol against r²SCAN": {"on_each_member's_sign": {"agree": 2, "disagree": 0}, "on_each_pair's_order": {"agree": 0, "disagree": 0, "too_close_to_tell": 1}, "mean_difference": -0.035, "mean_absolute_difference_as_percent_of_the_mean_size": 20.6, "mean_absolute_difference_in_changes_between_members_as_percent_of_their_mean_size": null}}}]}